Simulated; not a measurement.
{"formula": "C16H19OP", "space_group": "Pc", "property": "band gap", "method": {"name": "HSE06, without phonons or spin–orbit coupling, but for the values that name the coupling", "program": "dft", "known_error": "In our tests on crystals of molecules or rare-gas atoms, HSE06's gap was 2 to 4.6 eV narrower than our G₀W₀'s and 3.8 narrower than one measured band gap, though 0.3 above one edge of absorption."}, "notes": ["Coordinates of k are in the reciprocal axes of the conventional cell."], "structure": {"cell": {"a": 7.93, "b": 5.897, "c": 15.984, "beta": 116.26}, "sites": [["C", "2a", 0, 0.004, 0], ["C", "2a", 0.0226, 0.4172, 0.7331], ["C", "2a", 0.0463, 0.3267, 0.233], ["C", "2a", 0.0991, 0.3875, 0.9946], ["C", "2a", 0.1742, 0.0425, 0.5737], ["C", "2a", 0.2716, 0.3436, 0.0701], ["C", "2a", 0.3116, 0.126, 0.1086], ["C", "2a", 0.459, 0.0219, 0.4338], ["C", "2a", 0.4717, 0.03, 0.8521], ["C", "2a", 0.5123, 0.2356, 0.474], ["C", "2a", 0.533, 0.1331, 0.3084], ["C", "2a", 0.5727, 0.3989, 0.4304], ["C", "2a", 0.5807, 0.3499, 0.347], ["C", "2a", 0.7051, 0.2283, 0.1847], ["C", "2a", 0.9085, 0.1944, 0.2574], ["C", "2a", 0.9638, 0.2178, 0.959], ["H", "2a", 0.0304, 0.2707, 0.1646], ["H", "2a", 0.0399, 0.3583, 0.8013], ["H", "2a", 0.0713, 0.4456, 0.4629], ["H", "2a", 0.128, 0.3308, 0.7181], ["H", "2a", 0.1891, 0.2816, 0.2831], ["H", "2a", 0.2055, 0.2104, 0.6042], ["H", "2a", 0.3745, 0.4785, 0.0984], ["H", "2a", 0.4072, 0.1043, 0.9661], ["H", "2a", 0.4336, 0.1973, 0.8214], ["H", "2a", 0.5087, 0.2725, 0.5397], ["H", "2a", 0.6149, 0.4349, 0.9618], ["H", "2a", 0.6229, 0.4802, 0.312], ["H", "2a", 0.6618, 0.4053, 0.183], ["H", "2a", 0.6913, 0.187, 0.115], ["H", "2a", 0.831, 0.2504, 0.8988], ["H", "2a", 0.8843, 0.3605, 0.6814], ["H", "2a", 0.9235, 0.2476, 0.326], ["H", "2a", 0.8929, 0.1267, 0.4738], ["H", "2a", 0.9434, 0.014, 0.2631], ["P", "2a", 0.5381, 0.0484, 0.201], ["O", "2a", 0.5718, 0.2014, 0.7007]], "relaxed_in": "r²SCAN+rVV10", "starting_structure": "a measured one from the Crystallography Open Database"}, "values": {"band_gap_eV": 4.97, "gap_type": "indirect", "valence_top_at": "zone-boundary point k = (0, 0.5, 0)", "conduction_bottom_at": "Γ", "least_direct_gap_eV": 5.06, "least_direct_gap_at": "Γ", "band_gap_with_spin_orbit_eV": 4.97}, "ground_state": {"method": "r²SCAN+rVV10", "program": "dft", "energy_above_hull_meV_per_atom": 111, "band_gap_eV": 4.19, "magnetic_order": "none"}, "notes_on_the_results": {"notes": ["Spin–orbit coupling doesn't change the gap in r²SCAN on this structure, and so is taken not to change HSE06's.", "The remaining notes are on the crystal's structure and ground state.", "Its volume ends 5% smaller than in the measured structure from which it began. The calculation leaves out thermal and zero-point expansion."]}, "run_times": {"this_property": ["HSE06 single point with band energies (74 atoms, 8 k-points, bands at 6 k-points): 55 s on 16 vCPUs (Intel Xeon).", "r²SCAN single point, 2 runs (74 atoms): 16 s (60 k-points) and 18 s (18 k-points) on 16 vCPUs.", "r²SCAN single point with band energies, 2 runs (74 atoms, 18 k-points): 18 s (bands at 29 k-points) and 33 s (bands at 44 k-points) on 16 vCPUs.", "r²SCAN+SOC single point with band energies (74 atoms, 18 k-points, with a search for the band edges over many further k-points): 4.2 min on 16 vCPUs (Intel Xeon).", "Together these used 1.7 vCPU-hours.", "Of these, the runs added for a study of the band edges with spin–orbit coupling (methods run: r²SCAN, r²SCAN+SOC) used 90 vCPU-minutes.", "A calculation may also rest on runs that weren't added for it."]}}